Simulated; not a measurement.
{"formula": "Ba4PtTi2O10", "space_group": "Cmce", "property": "phonon spectrum", "method": {"name": "harmonic phonons by finite displacements in r²SCAN", "program": "The DFT code for the forces and phonopy 4.13 for the interpolation, with our own scripts for the force constants and sums", "known_error": "In our tests of r²SCAN on insulators without moments, the highest optical frequency at Γ, without any longitudinal shift, was typically 1.3% from the measured one (91 crystals) and the entropy at 298 K 1.2% (62), with nine in ten within about 6 and 4%, but one soft polar mode was 30% too low."}, "notes": ["The force constants are from frozen waves at 6 distinct wavevectors, on a superlattice that is at least 11 Å across.", "The LO–TO splitting is from Born charges and ε∞ found by perturbation theory with r²SCAN.", "The optical frequencies at Γ are without the shift of the longitudinal modes.", "The sums over the modes are given whether or not the crystal survives to each temperature, and leave out anharmonicity and thermal expansion.", "An instability between the calculated wavevectors could be missed, as could a weak one to a uniform strain.", "The Debye temperature is that of a Debye spectrum with the same mean frequency, and can lie far from the usual one, which rests on the sound waves.", "The dispersion's lines are in the reciprocal axes of the conventional cell, and run from Γ up to the wave that doubles the primitive cell. A point with * is interpolated, which is least sure for the lowest branches, and can make a real mode imaginary. At ζ = 0 the longitudinal modes have their shift for that direction. Only the lowest and the highest modes are listed, and … stands for the rest.", "Wavevectors q are in the reciprocal axes of the conventional cell. After ≡ comes the shortest equivalent one.", "The values leave out spin–orbit coupling.", "The remaining notes are on the crystal's structure and ground state.", "In our tests on compounds of Rh, Ir, Pd, Pt or Au with oxygen or a halogen, the gap in r²SCAN was typically 30 to 50% narrower than HSE06's, which may itself be too wide.", "With spin–orbit coupling a gap in r²SCAN is usually too narrow, so it needn't be nearer the real one than the gap without."], "caution": "The crystal's structure or ground state is in some doubt; see the notes after the results.", "values": {"has_imaginary_modes": false, "highest_frequency_cm-1": 807, "optical_frequencies_at_gamma_cm-1": [55, 58, 59, 64, 64, 65, 69, 78, 87, 89, 91, 93, 93, 102, 103, 105, 107, 109, 113, 115, 115, 117, 118, 120, 124, 125, 126, 127, 135, 148, 151, 152, 153, 165, 166, 193, 200, 202, 204, 210, 212, 223, 233, 235, 243, 244, 256, 257, 263, 283, 286, 287, 290, 301, 310, 312, 317, 322, 328, 342, 347, 362, 362, 376, 377, 383, 384, 395, 400, 404, 406, 413, 420, 422, 432, 433, 473, 502, 506, 510, 522, 540, 543, 557, 563, 564, 565, 570, 573, 575, 587, 603, 605, 659, 676, 719, 724, 779, 804], "highest_longitudinal_frequency_at_gamma_cm-1": 806, "frequencies_at_zone_boundary_cm-1": {"q = (0, 0, 1/2)": [33, 33, 36, 36, 54, 54, 66, 66, 73, 73, 83, 83, 84, 84, 96, 96, 103, 103, 108, 108, 112, 112, 115, 115, 115, 115, 122, 122, 123, 123, 140, 140, 149, 149, 152, 152, 180, 180, 181, 181, 211, 211, 213, 213, 227, 227, 235, 235, 252, 252, 270, 270, 275, 275, 290, 290, 308, 308, 319, 319, 340, 340, 344, 344, 374, 374, 383, 383, 390, 390, 392, 392, 410, 410, 411, 411, 425, 425, 465, 465, 508, 508, 529, 529, 552, 552, 564, 564, 568, 568, 573, 573, 591, 591, 604, 604, 676, 676, 722, 722, 805, 805], "q = (1, 0, 0) ≡ (0, 1, 0)": [50, 51, 57, 59, 60, 62, 63, 79, 81, 82, 82, 83, 88, 89, 95, 101, 104, 105, 105, 107, 108, 109, 114, 116, 116, 119, 120, 123, 124, 125, 128, 130, 134, 134, 143, 146, 156, 176, 185, 205, 212, 212, 214, 215, 229, 238, 241, 241, 253, 259, 264, 266, 277, 290, 290, 295, 303, 315, 324, 324, 334, 337, 343, 352, 357, 358, 361, 374, 384, 388, 390, 390, 395, 403, 408, 417, 417, 422, 432, 449, 510, 519, 525, 532, 536, 543, 543, 558, 562, 566, 569, 574, 583, 601, 607, 608, 666, 672, 752, 780, 796, 803], "q = (1, 0, 1/2) ≡ (0, 1, 1/2)": [50, 50, 62, 62, 62, 62, 66, 66, 78, 78, 87, 87, 93, 93, 96, 96, 100, 100, 103, 103, 108, 108, 116, 116, 118, 118, 123, 123, 123, 123, 128, 128, 138, 138, 144, 144, 175, 175, 181, 181, 213, 213, 223, 223, 232, 232, 244, 244, 252, 252, 266, 266, 280, 280, 295, 295, 312, 312, 312, 312, 344, 344, 346, 346, 358, 358, 370, 370, 388, 388, 392, 392, 400, 400, 408, 408, 417, 417, 441, 441, 516, 516, 532, 532, 533, 533, 552, 552, 563, 563, 572, 572, 591, 591, 608, 608, 670, 670, 761, 761, 803, 803], "q = (1/2, 1/2, 0)": [52, 52, 66, 66, 69, 69, 76, 76, 85, 85, 87, 87, 88, 88, 92, 92, 97, 97, 102, 102, 110, 110, 111, 111, 120, 120, 126, 126, 132, 132, 151, 151, 155, 155, 170, 170, 185, 185, 210, 210, 213, 213, 226, 226, 230, 230, 252, 252, 264, 264, 270, 270, 285, 285, 287, 287, 306, 306, 326, 326, 330, 330, 366, 366, 370, 370, 384, 384, 386, 386, 403, 403, 406, 406, 417, 417, 428, 428, 432, 432, 445, 445, 523, 523, 541, 541, 560, 560, 580, 580, 585, 585, 601, 601, 646, 646, 659, 659, 753, 753, 771, 771], "q = (1/2, 1/2, 1/2)": [56, 56, 63, 63, 72, 72, 76, 76, 84, 84, 86, 86, 88, 88, 90, 90, 94, 94, 101, 101, 111, 111, 116, 116, 121, 121, 128, 128, 134, 134, 143, 143, 160, 160, 163, 163, 192, 192, 202, 202, 218, 218, 229, 229, 232, 232, 246, 246, 263, 263, 263, 263, 291, 291, 296, 296, 304, 304, 312, 312, 351, 351, 352, 352, 375, 375, 382, 382, 394, 394, 400, 400, 400, 400, 416, 416, 419, 419, 431, 431, 455, 455, 523, 523, 540, 540, 561, 561, 580, 580, 585, 585, 601, 601, 648, 648, 657, 657, 754, 754, 769, 769]}, "dispersion_cm-1": {"(ζ, 0, 0)": {"ζ = 0": [0, 0, 0, 55, 58, 59, 64, 64, 65, 69, 78, 87, 89, 91, 93, 98, 102, "…", 686, 719, 724, 779, 804], "ζ = 1/2*": [52, 56, 61, 64, 68, 69, 77, 78, 82, 84, 84, 86, 92, 92, 92, 96, "…", 668, 750, 756, 766, 774], "ζ = 1": [50, 51, 57, 59, 60, 62, 63, 79, 81, 82, 82, 83, 88, 89, 95, "…", 672, 752, 780, 796, 803]}, "(0, ζ, 0)": {"ζ = 0": [0, 0, 0, 55, 58, 59, 64, 64, 65, 69, 78, 87, 89, 92, 93, 93, 102, "…", 676, 724, 779, 801, 804], "ζ = 1/2*": [32, 34, 50, 56, 61, 61, 66, 66, 70, 76, 77, 87, 87, 92, 94, "…", 674, 741, 779, 798, 804], "ζ = 1": [50, 51, 57, 59, 60, 62, 63, 79, 81, 82, 82, 83, 88, 89, 95, "…", 672, 752, 780, 796, 803]}, "(0, 0, ζ)": {"ζ = 0": [0, 0, 0, 58, 59, 62, 64, 65, 69, 69, 78, 87, 91, 93, 93, 99, 102, "…", 677, 719, 724, 804, 806], "ζ = 1/4*": [17, 19, 30, 48, 52, 60, 62, 70, 75, 76, 76, 81, 87, 91, 94, "…", 677, 720, 723, 804, 806], "ζ = 1/2": [33, 33, 36, 36, 54, 54, 66, 66, 73, 73, 83, 83, 84, 84, 96, 96, 103, 103, 108, 108, 112, 112, 115, 115, 115, 115, 122, 122, 123, 123, "…", 591, 591, 604, 604, 676, 676, 722, 722, 805, 805]}}, "density_of_states": {"bin_width_cm-1": 50, "percent_of_modes": [1, 16, 15, 6, 8, 8, 7, 9, 8, 2, 4, 7, 3, 2, 1, 3, 0]}, "mean_frequency_cm-1": 303, "mean_frequency_by_element_cm-1": {"Ba": 99, "Pt": 188, "Ti": 331, "O": 390}, "debye_temperature_of_the_mean_frequency_K": 581, "widest_gap_cm-1": 33, "branch_groups": [{"branches": 98, "range_cm-1": [0, 686], "kinetic_energy_percent": {"O": 58, "Ba": 24, "Ti": 12}}, {"branches": 4, "range_cm-1": [719, 807], "kinetic_energy_percent": {"O": 89, "Ti": 11}}], "zero_point_energy_meV_per_atom": 56.3, "vibrational_free_energy_meV_per_atom": {"50 K": 56, "100 K": 53, "200 K": 40, "298 K": 19, "600 K": -84, "1000 K": -277}, "vibrational_entropy_J_per_K_mol_atoms": {"50 K": 2.5, "100 K": 7.7, "200 K": 17.1, "298 K": 24.5, "600 K": 40.0, "1000 K": 52.2}, "isochoric_heat_capacity_J_per_K_mol_atoms": {"50 K": 4.9, "100 K": 10.2, "200 K": 16.9, "298 K": 20.2, "600 K": 23.5, "1000 K": 24.4}, "isochoric_specific_heat_at_298_K_J_per_g_K": 0.344, "mean_on_site_force_constant_N_per_m": {"Ba": 96, "Pt": 671, "Ti": 384, "O": 174}, "rms_displacement_along_one_axis_at_298_K_Å": {"Ba": 0.089, "Pt": 0.063, "Ti": 0.068, "O": 0.097}, "rms_displacement_along_one_axis_at_0_K_Å": {"Ba": 0.038, "Pt": 0.027, "Ti": 0.038, "O": 0.06}, "rms_displacement_by_axis_at_298_K_Å": {"Ba": {"a": 0.083, "b": 0.08, "c": 0.103}, "Pt": {"a": 0.061, "b": 0.068, "c": 0.06}, "Ti": {"a": 0.066, "b": 0.072, "c": 0.068}, "O": {"a": 0.094, "b": 0.092, "c": 0.103}}}, "structure": {"cell": {"a": 5.786, "b": 13.403, "c": 13.134}, "sites": [["Ba", "8f", 0, 0.0306, 0.3593], ["Ba", "8f", 0, 0.2346, 0.1049], ["Pt", "4a", 0, 0, 0], ["Ti", "8f", 0, 0.1368, 0.8444], ["O", "8e", 0.25, 0.3767, 0.25], ["O", "8f", 0, 0.0352, 0.151], ["O", "8f", 0, 0.2302, 0.351], ["O", "16g", 0.2251, 0.1095, 0.9615]], "relaxed_in": "r²SCAN", "starting_structure": "a calculated one from the Materials Project"}, "ground_state": {"method": "r²SCAN", "program": "dft", "energy_above_hull_meV_per_atom": 0, "magnetic_order": "none"}, "notes_on_the_results": {"notes": ["The zone's boundary is listed only where a wave doubles the cell. The softest mode there has 58% of its kinetic energy on Ba, 16% on Pt, 16% on O and 10% on Ti, and moves the atoms mostly along a. O moves furthest.", "The remaining notes are on the crystal's structure and ground state.", "The ground state's band edges weren't searched for again with spin–orbit coupling, so its gap with that may be too wide."]}, "run_times": {"this_property": ["r²SCAN single point, 137 runs: from 36 s (34 atoms, 64 k-points) to 2.0 min (68 atoms, 32 k-points) on 16 vCPUs (AMD EPYC), summing to 2.8 h.", "r²SCAN DFPT permittivity and Born charges with their ground state (34 atoms, 30 k-points, further k-points of its own for the field's response): 55 s on 16 vCPUs (AMD EPYC).", "phonopy, phonon spectrum and thermal properties from given force constants (34 atoms): 11 s on 4 vCPUs (AMD EPYC).", "phonopy, phonon density of states from given force constants (34 atoms): 5 s on 4 vCPUs (AMD EPYC).", "phonopy, phonon dispersion from given force constants (34 atoms): 2 s on 4 vCPUs (AMD EPYC).", "Together these used 46 vCPU-hours."]}}